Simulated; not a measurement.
{"formula": "CuAuAl4", "space_group": "P4/mmm", "property": "relaxed structure and formation energy", "method": {"name": "r²SCAN", "program": "our DFT code", "known_error": "On alloys and other crystals with few anions or none in our tests, it missed measured formation enthalpies by 0.05 eV per atom and volumes by 1.5% on average. Its competing phases and elements may have used any of our builds. Put on one zero, their energies agreed within 0.13 meV per atom in nine of ten, but about one magnetic run in fifty ended in another state."}, "notes": ["A learned potential took the relaxation's first steps, and DFT finished it. No distortion of lower symmetry was looked for, except any that an order of spins or orbitals brings, so the crystal may be unstable against one.", "The values with spin–orbit coupling rest on a further run, with no atom moved. All the others leave it out. In our tests on six compounds, our DFT code and VASP differed by 0.01 eV per atom on average in the coupling's effect on the formation energy.", "The hull is built from a list of measured and predicted phases of these elements, in the same method. Most of those were relaxed by a learned potential and then loosely by DFT, which in a few left the potential's cell as it was.", "In our tests the cohesive energies of 22 transition metals missed by 0.4 eV per atom on average, and a compound carries its elements' errors in proportion.", "The states at the Fermi level are averaged over about 0.1 eV.", "The formation energy is relative to fcc Cu, fcc Au and fcc Al.", "Our list of phases has no other structure of this formula, so none was compared."], "structure": {"cell": {"a": 4.121, "c": 5.977}, "sites": [["Cu", "1a", 0, 0, 0], ["Au", "1d", 0.5, 0.5, 0.5], ["Al", "4i", 0, 0.5, 0.2333]], "relaxed_in": "r²SCAN", "before_relaxation": {"source": "a calculated one from the Alexandria database", "space_group": "P4/mmm", "cell": {"a": 4.149, "c": 6.051}, "sites": [["Cu", "1a", 0, 0, 0], ["Au", "1d", 0.5, 0.5, 0.5], ["Al", "4i", 0, 0.5, 0.2343]]}}, "values": {"formation_energy_eV_per_atom": -0.342, "energy_above_hull_meV_per_atom": 5, "cohesive_energy_eV_per_atom": 3.96, "band_gap_eV": 0.0, "states_at_fermi_level_per_eV_per_atom": 0.27, "unenhanced_sommerfeld_coefficient_mJ_per_K2_per_mol_of_atoms": 0.64, "density_g_per_cm3": 6.03, "volume_Å3_per_atom": 16.91, "magnetic_order": "none", "formation_energy_with_spin_orbit_eV_per_atom": -0.364, "band_gap_with_spin_orbit_eV": 0.0, "states_at_fermi_level_with_spin_orbit_per_eV_per_atom": 0.26, "dimensions_of_bonding": 3, "is_polar": false, "nearest_neighbours_Å": {"Cu–Al": 2.49, "Au–Al": 2.61}, "neighbours": {"Cu": "8 Al at 2.49 Å [cube]", "Au": "8 Al at 2.61 Å [cube]", "Al": "2 Cu at 2.49 Å, 2 Au at 2.61 Å and 6 Al (1 at 2.79, 4 at 2.91 and 1 at 3.19 Å)"}, "lowest_mixture_of_other_formulas": [{"formula": "AuAl2", "space_group": "Fm-3m", "share_of_atoms": 0.5, "formation_energy_eV_per_atom": -0.483, "structure_is_from": "the Materials Project"}, {"formula": "CuAl2", "space_group": "Fm-3m", "share_of_atoms": 0.5, "formation_energy_eV_per_atom": -0.211, "structure_is_from": "the Materials Project"}], "energy_above_that_mixture_meV_per_atom": 5}, "notes_on_the_results": {"notes": ["The relaxed crystal is itself among the listed phases, one from Alexandria.", "No lower state came from starting with parallel spins."]}, "run_times": {"relaxation_and_ground_state": ["The learned potential PET-MAD, first guess at the structure, which DFT may not use (6 atoms): 11 s on 4 vCPUs (AMD EPYC).", "Our DFT code, r²SCAN single point, 5 runs (6 atoms): from 4 s to 7 s (both of those: 288 k-points, spin-polarised, light settings) on 4 vCPUs (AMD EPYC), summing to 26 s.", "Our DFT code, r²SCAN relaxation (6 atoms, 392 k-points, 5 steps): 6 s on 4 vCPUs (AMD EPYC).", "Our DFT code, r²SCAN relaxation (6 atoms, 864 k-points, 5 steps): 8 s on 16 vCPUs (AMD EPYC).", "Our DFT code, r²SCAN single point with band energies (6 atoms, 490 k-points, bands at 207 k-points): 11 s on 4 vCPUs (AMD EPYC).", "Our DFT code, r²SCAN single point with density of states (6 atoms, 245 k-points, 1,960-point k-mesh for the density of states): 8 s on 4 vCPUs (AMD EPYC).", "Our DFT code, r²SCAN+SOC single point with density of states (6 atoms, 245 k-points, 1,960-point k-mesh for the density of states): 9 s on 16 vCPUs (AMD EPYC).", "Together these used 8.7 vCPU-minutes."]}}